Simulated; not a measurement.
{"formula": "Hf2MoFe5B2", "space_group": "P4/mbm", "property": "Bader charges", "method": {"name": "r²SCAN, with Bader's analysis of the density", "program": "our DFT code", "known_error": "In our tests on over 100 crystals, our DFT code's and VASP's mean charges of an element differed by 0.01 e in the median, and by about 0.3 e at most, in perchlorates, where our DFT code's match a calculation with all the electrons."}, "notes": ["Sites are numbered by element in the order of the structure's list, and are given only where an element's atoms differ by 0.05 e or more.", "A Bader charge is not an oxidation state: in a salt it's usually smaller, and in an alloy it also counts how the atoms share the space.", "Our own script averages the atoms' charges, and gives any maximum of the density on a bond between two like atoms of a non-metal or metalloid to those atoms.", "Electrons between the atoms, as in an electride, count as an atom's unless the density has a maximum there.", "The values leave out spin–orbit coupling.", "The remaining notes are on the crystal's structure and ground state.", "r²SCAN puts the magnetic metals Cr, Fe and Co too low in energy beside many of their compounds, so one that has been made can seem unstable, most of all where that element is among its competing phases."], "caution": "The crystal's structure or ground state is in some doubt; see the notes after the results.", "structure": {"cell": {"a": 8.804, "c": 2.986}, "sites": [["Hf", "4g", 0.1749, 0.6749, 0], ["Mo", "2a", 0, 0, 0], ["Fe", "2c", 0, 0.5, 0.5], ["Fe", "8j", 0.068, 0.219, 0.5], ["B", "4g", 0.3813, 0.8813, 0]], "relaxed_in": "r²SCAN", "starting_structure": "a calculated one from the Alexandria database"}, "values": {"mean_charges_e": {"Hf": 1.6, "Mo": 0.25, "Fe": -0.37, "B": -0.8}, "charges_of_unlike_sites_e": {"Fe1": -0.26, "Fe2": -0.39}, "mean_basin_volumes_Å3": {"Hf": 12.0, "Mo": 14.8, "Fe": 11.9, "B": 8.8}}, "ground_state": {"method": "r²SCAN", "program": "our DFT code", "energy_above_hull_meV_per_atom": 186, "magnetic_order": "antiferromagnetic", "kind_of_order_is_decided_in_this_method": false}, "notes_on_the_results": {"notes": ["The remaining notes are on the crystal's structure and ground state.", "The magnetic order is undecided, since the lowest states are too close to rank with confidence. DFT often gives a metal weak moments that the real one lacks, so this one's may not be real."]}, "run_times": {"this_property": ["Our DFT code, r²SCAN single point with Bader charges (20 atoms, 352 k-points, spin-polarised): 8.5 min on 16 vCPUs (AMD EPYC)."]}}